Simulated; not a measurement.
{"formula": "HgCd3Te4", "space_group": "P-43m", "property": "point defect", "of": {"defect": "La on Hg's site"}, "method": {"name": "HSE06 supercell at one k-point, with the atoms held where r²SCAN+rVV10 left them after a search in PBEsol, and corrected for its size", "program": "VASP 6.6.1, with our DFT code for the band gap and the permittivities, and pydefect 0.10.1 for the correction", "known_error": "Twenty donors' levels were 0.13 eV from measured ones on average, but the eight deeper than 0.1 eV were 0.3 off and the worst 1.2."}, "notes": ["Charges from +1 to −1 were calculated, in a supercell of 48 atoms whose images lie 11.3 Å apart. There, at one mean-value k-point, away from Γ, VASP relaxed seven defect structures with PBEsol, and then, with r²SCAN+rVV10, the best at each charge that the defect held. A relaxation stops, often at its first step in the second functional, once it is predicted to gain under 4 meV more in the first or 8 meV in the second, and that gain is counted. One that runs out of steps may have up to 50 meV left. The size correction (after Kumagai and Oba) uses a static permittivity of 13.2.", "Where La has a partly filled d or f shell, its levels are less sure, since its structures and spins are r²SCAN's, and a hybrid too can misplace such a shell.", "A DX centre isn't ruled out, since the search has missed that deep state of charge −1 in other such donors. Only the nearest neighbours are listed, so longer bonds may be left out.", "A shallow level's depth isn't the hybrid's own, since the model takes its mass and permittivity from the study in r²SCAN.", "The remaining notes are on the crystal's structure and ground state.", "The ground state's two gaps alone don't show whether spin–orbit coupling has inverted the bands.", "Without spin–orbit coupling, a narrow gap in r²SCAN+rVV10 of a compound of Sb, Te, Hg or Tl can be too wide as well as too narrow.", "With spin–orbit coupling a gap in r²SCAN+rVV10 is usually too narrow, unless the bands are inverted, so it needn't be nearer the real one than the gap without."], "caution": "Some of these results are doubtful; see the notes after them.", "structure": {"cell": {"a": 6.519}, "sites": [["Hg", "1a", 0, 0, 0], ["Cd", "3c", 0, 0.5, 0.5], ["Te", "4e", 0.2506, 0.2506, 0.2506]], "relaxed_in": "r²SCAN+rVV10", "starting_structure": "an ordered model of a disordered alloy, made by putting other elements into a structure from the Materials Project or the Crystallography Open Database and relaxing it with the learned potential PET-OMat"}, "values": {"host_band_gap_eV": 1.12, "stable_charges": [1, 0], "transition_levels": [{"charges": "+1/0", "above_valence_band_eV": 1.12, "below_conduction_band_eV": 0.0, "kind": "shallow donor"}]}, "ground_state": {"method": "r²SCAN+rVV10", "program": "our DFT code", "energy_above_hull_meV_per_atom": 4, "magnetic_order": "none"}, "notes_on_the_results": {"notes": ["VASP then ran HSE06 on two of the defect's structures and on the perfect cell, with the atoms held. Those are the states that were stable in r²SCAN or might become so, and the hybrid hasn't tested any other charge. The valence-band top is the perfect cell's highest level, moved by r²SCAN's step from its k-point to the true top, and the gap of 1.1 eV is HSE06's by our DFT code. These values leave out spin–orbit coupling, which narrows the ground state's gap by 0.26 eV.", "As the Fermi level rises through the gap, the defect's charge goes from +1 to 0. (+1/0) is shallow: no deeper state of its electron was found, and a hydrogen-like model with a calculated band mass of 0.085 free-electron masses binds it by under 0.01 eV. No negative state was found to be stable in the gap.", "Counting from the valence-band top, the study from r²SCAN+rVV10's energies, in the same gap, has (+1/0) shallow, under 0.01 eV from the conduction-band bottom by a hydrogen-like model.", "At a charge of +1, it has 4 Te at 3.07 Å, where Hg had 4 Te at 2.83 Å.", "In HSE06 some of the charge is in a band at a charge of 0, so that state is left out.", "These further numbers aren't settled. A state at a charge of 0 isn't counted, since some of the charge is in a band. If it is counted, then by HSE06's own states, at +1 and 0, (+1/0) lies 1.04 eV inside the conduction band. The energy of so spread an electron depends on the cell. At its one k-point, the perfect crystal's lowest empty level lies 1.17 eV above the conduction-band bottom, and the electron gains up to 0.08 eV by exchange with itself.", "Another form of this crystal is 1 meV per atom lower, so this one may be unstable to a distortion that this supercell can't hold."]}, "run_times": {"this_property": ["Our DFT code, r²SCAN single point, 2 runs (8 atoms): 6 s (32 k-points) and 10 s (128 k-points) on 4 vCPUs (AMD EPYC).", "Our DFT code, r²SCAN single point with band energies, 3 runs (8 atoms, 5×5×5 k-mesh): from 9 s (bands at 2 k-points) to 16 s (bands at 36 k-points) on 4 vCPUs (AMD EPYC), summing to 35 s.", "Our DFT code, HSE06 single point (8 atoms, 54 k-points): 28 s on 16 vCPUs (AMD EPYC).", "Our DFT code, r²SCAN DFPT Γ-point phonons, permittivity and Born charges with their ground state (8 atoms, 128 k-points, 128-point k-mesh for the density and further k-points of its own for the field's response): 70 s on 16 vCPUs (AMD EPYC).", "pydefect, finite-size charge corrections, 8 runs: 2 to 4 s each on 4 vCPUs (AMD EPYC), summing to 22 s.", "Its runs, timed or not, include those on the perfect crystal, and the semilocal search for the defect's structures."]}}